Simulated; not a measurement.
{"formula": "LaMo2B6", "space_group": "Immm", "property": "relaxed structure and formation energy", "method": {"name": "r²SCAN", "program": "dft", "known_error": "On alloys and other crystals with few anions or none in our tests, it missed measured formation enthalpies by 0.05 eV per atom and volumes by 1.5% on average. Its competing phases and elements may have used any of our builds. Put on one zero, their energies agreed within 0.13 meV per atom in nine of ten, but about one magnetic run in fifty ended in another state."}, "notes": ["A learned potential took the relaxation's first steps, and DFT finished it. No distortion of lower symmetry was looked for, except any that an order of spins or orbitals brings, so the crystal may be unstable against one.", "The hull is built from a list of measured and predicted phases of these elements, in the same method. Most of those were relaxed by a learned potential and then loosely by DFT, which in a few left the potential's cell as it was.", "In our tests the cohesive energies of 22 transition metals missed by 0.4 eV per atom on average, and a compound carries its elements' errors in proportion.", "The states at the Fermi level are averaged over about 0.1 eV.", "A label such as B1 counts that element's sites, in the structure's order.", "Our list of phases has no other structure of this formula, so none was compared."], "values": {"formation_energy_eV_per_atom": -0.512, "energy_above_hull_meV_per_atom": 67, "cohesive_energy_eV_per_atom": 6.33, "band_gap_eV": 0.0, "states_at_fermi_level_per_eV_per_atom": 0.33, "unenhanced_sommerfeld_coefficient_mJ_per_K2_per_mol_of_atoms": 0.77, "density_g_per_cm3": 6.8, "volume_Å3_per_atom": 10.74, "magnetic_order": "none", "dimensions_of_bonding": 3, "is_polar": false, "nearest_neighbours_Å": {"B–B": 1.78, "Mo–B": 2.26, "La–B": 2.91}, "neighbours": {"La": "16 B (4 at 2.91, 8 at 2.97 and 4 at 3.11 Å), 2 La at 3.20 Å and 4 Mo at 3.37 Å", "Mo": "10 B (2 at 2.26, 4 at 2.33 and 4 at 2.35 Å), 3 Mo (1 at 2.67 and 2 at 3.20 Å) and 2 La at 3.37 Å", "B1": "2 B at 1.78 Å (142° apart), 4 Mo at 2.35 Å and 2 La at 2.91 Å", "B2": "3 B (1 at 1.78 and 2 at 1.87 Å), 3 Mo (1 at 2.26 and 2 at 2.33 Å) and 3 La (2 at 2.97 and 1 at 3.11 Å)"}, "lowest_mixture_of_other_formulas": [{"formula": "LaB4", "space_group": "P4/mbm", "share_of_atoms": 0.556, "formation_energy_eV_per_atom": -0.623, "structure_is_from": "the Materials Project"}, {"formula": "MoB", "space_group": "I4_1/amd", "share_of_atoms": 0.444, "formation_energy_eV_per_atom": -0.525, "structure_is_from": "the Materials Project"}], "energy_above_that_mixture_meV_per_atom": 67}, "structure": {"cell": {"a": 3.195, "b": 7.029, "c": 8.606}, "sites": [["La", "2a", 0, 0, 0], ["Mo", "4j", 0.5, 0, 0.345], ["B", "4h", 0, 0.1539, 0.5], ["B", "8l", 0, 0.2367, 0.305]], "relaxed_in": "r²SCAN", "before_relaxation": {"source": "a calculated one from the Alexandria database", "space_group": "Immm", "cell": {"a": 3.198, "b": 7.05, "c": 8.624}, "sites": [["La", "2a", 0, 0, 0], ["Mo", "4j", 0.5, 0, 0.3447], ["B", "4h", 0, 0.1559, 0.5], ["B", "8l", 0, 0.237, 0.3051]]}}, "notes_on_the_results": {"notes": ["The formation energy is relative to double hcp La, bcc Mo and α-rhombohedral B.", "No lower state came from starting with parallel or opposed spins."]}, "run_times": {"relaxation_and_ground_state": ["The learned potential PET-MAD, first guess at the structure, which DFT may not use (9 atoms): 13 s on 4 vCPUs (Intel Xeon).", "r²SCAN single point, 8 runs (9 atoms): from 5 s (375 k-points, light settings) to 12 s (375 k-points, spin-polarised, light settings) on 4 vCPUs (AMD EPYC), summing to 67 s.", "r²SCAN single point, 4 runs (18 atoms, 192 k-points, spin-polarised, light settings): 6 to 8 s each on 16 vCPUs (AMD EPYC), summing to 30 s.", "r²SCAN relaxation, 2 runs (9 atoms): 10 s (432 k-points, 8 steps) and 10 s (1,029 k-points, 5 steps) on 16 vCPUs (AMD EPYC).", "r²SCAN single point with band energies (9 atoms, 432 k-points, bands at 356 k-points): 9 s on 16 vCPUs (AMD EPYC).", "Together these used 21 vCPU-minutes."]}}